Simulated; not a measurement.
{"formula": "Gd3Mg2Au3In", "space_group": "Amm2", "property": "Mössbauer parameters", "of": {"nucleus": "155Gd"}, "method": {"name": "r²SCAN", "program": "dft", "known_error": "In our tests its isomer shifts missed 17 measured ones by 0.02 mm/s on average, of a range of 0.7."}, "notes": ["The parameters are for atoms at rest. Velocities are for the γ ray of 86.5 keV. The coupling is eQVzz, for the ground level's tabulated quadrupole moment Q of +1270 mb (Stone, IAEA, INDC(NDS)-0833, 2021). A site's number counts its element's sites in the structure's order.", "The isomer shift is against a source in SmPd₃, from the density at the nucleus by a straight line that is fitted to the measured shifts of 17 sites. Thirteen of those sites are in closely related silicides, and none is in an oxide. In our tests on three metals, Vzz was 0.4 to 1.6 times the measured one.", "Spin–orbit coupling is left out, which can move the gradients at and beside Gd, Au and In. In our tests it moved some heavy elements' by next to nothing, and Bi's in Bi₂Se₃ by over half.", "The gradients are those of the magnetic state, whose order, uneven filling of the orbitals or slight distortion can give a site a gradient or an asymmetry that the structure's symmetry forbids.", "The remaining notes are on the crystal's structure and ground state.", "r²SCAN can choose the wrong magnetic order in a metal."], "values": {"sites": {"Gd1": {"isomer_shift_mm_per_s": 0.33, "quadrupole_coupling_mm_per_s": 1.13, "Vzz_1e21_V_per_m2": 2.57, "asymmetry": 0.24, "Vzz_axis": "along c (towards a neighbouring Au)"}, "Gd2": {"isomer_shift_mm_per_s": 0.35, "quadrupole_coupling_mm_per_s": 2.78, "Vzz_1e21_V_per_m2": 6.31, "asymmetry": 0.52, "Vzz_axis": "towards a neighbouring Au"}}, "mean_isomer_shift_mm_per_s": 0.34}, "structure": {"cell": {"a": 4.097, "b": 13.161, "c": 7.716}, "sites": [["Gd", "2a", 0, 0, 0], ["Gd", "4d", 0, 0.2045, 0.3783], ["Mg", "4e", 0.5, 0.1228, 0.7072], ["Au", "2a", 0, 0, 0.5985], ["Au", "4e", 0.5, 0.17, 0.0806], ["In", "2b", 0.5, 0, 0.3356]], "relaxed_in": "r²SCAN", "starting_structure": "a guess, made by putting other elements into another crystal's structure, and relaxing or resizing it with learned potentials"}, "ground_state": {"method": "r²SCAN", "program": "dft", "energy_above_hull_meV_per_atom": 0, "magnetic_order": "antiferromagnetic"}, "notes_on_the_results": {"notes": ["No hyperfine field is given, since in our tests at Eu and Gd its contact part was 3 to 8 times the whole measured field."]}, "run_times": {"this_property": ["r²SCAN single point with electric field gradients, 2 runs (18 atoms, spin-polarised): 3.0 min (240 k-points) and 3.1 min (480 k-points) on 16 vCPUs (Intel Xeon)."]}}